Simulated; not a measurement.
{"material": "NiAl on AlN(000-1)", "family": "contacts to nitride semiconductors", "design": {"semiconductor": "AlN", "face": "(000-1)", "contact": "NiAl"}, "name": "NiAl on AlN(000-1)", "semiconductor": "AlN", "semiconductor_face": "(000-1)", "contact": "NiAl", "contact_structure": "CsCl type", "contact_space_group": "Pm-3m", "spin": "none, so any magnetic order is left out", "terminating_element": null, "segregated_element": null, "method": "Periodic cells of alternating semiconductor and contact, each with two interfaces and its own orientation of the contact, which takes the strain. The learned potential PET-MAD chose each cell's endings and arrangement. Our DFT code then relaxed all but the semiconductor's middle in r²SCAN (PAW, 480 eV). A barrier joins r²SCAN's Fermi level to the bulk's HSE06 band edges through the electrostatic potential in that middle, with spin–orbit coupling in the valence edge. It is the named face's, and the interface energy is the mean of that face's and the opposite one's. The interface energy is against the bulk semiconductor and the strained contact, whose strain energy is the learned potential's, at the chemical potentials given, which are in the middle of any range that is left free, and against the pure element for any added atoms. That with no reservoir has each cell at the potentials that favour it least, of those that the two crystals allow. A relaxation has settled once its forces are under 0.12 eV/Å and the next step promises under 0.03 eV, or once they are under 0.35 eV/Å and two steps have gained under 0.03 eV.", "check_against_measurements": {"summary": "This method failed its comparison with measurements on such contacts. Against published electron barriers of 13 contacts on GaN and AlN, it was 1.16 eV off (root mean square), though studies of n-type and p-type layers differ by more than that among themselves. Within one study, the difference between two contacts was 1.00 eV off, which is worse than the 0.42 eV of predicting none. AlGaN₂, BN, most compounds and interface energies are unchecked. That comparison came before the search was made to favour stoichiometric faces, and a rerun of most of its cases was still worse than predicting none. The calculated gaps of GaN and AlN are 3.15 and 5.61 eV, against a measured 3.43 (Liu et al., MRS Proceedings) and 6.02 (Physical Review B 82, 075208, 2010). So these values are this method's, and aren't known to be a real contact's.", "properties": {}}, "notes": ["on this polar face the barrier is rough, as the potential's slope in the semiconductor's middle is followed in a straight line to the face", "every interface is clean and at 0 K; the search lets the outer 3 to 4 Å of each crystal mix, which for a reactive metal can take up most or all of the contact, as that may be only 11 Å thick", "the search is short and can miss the lowest arrangement, and the barriers have no image lowering or band bending", "the k-mesh is shifted to leave out the zone's centre, so states at a band's very edge aren't sampled; a negative barrier means that the Fermi level lies in the band, and its size is rough", "VASP supplied the band edges' small steps from the k-mesh to the true extrema, and the spin–orbit shift", "in choosing the cells, any more or less N than a stoichiometric face has was priced at whichever end of the semiconductor's range of chemical potentials favours it least", "the search could add or remove outer atoms, so the element that meets the contact needn't be the one that usually ends this face"], "electron_barrier_eV": 2.13, "hole_barrier_eV": 3.48, "hse06_band_gap_eV": 5.61, "interface_energy_J_per_m2": 2.21, "interface_energy_with_no_reservoir_J_per_m2": 2.38, "values_are": "means over the cells", "cells_without_a_result": 0, "barrier_standard_error_eV": 0.16, "barrier_standard_error_is": "from the 0.27 eV by which such a contact's cells usually scatter", "chemical_potentials_against_the_elements_eV": {"Al": -0.68, "N": -2.59, "Ni": -0.68}, "cells": [{"contact_face": "(110)", "contact_strains_percent": [2.3, -6.1], "area_angstrom2": 66.8, "formula": "Al113N72Ni37", "electron_barrier_eV": 2.3, "hole_barrier_eV": 3.31, "interface_energy_J_per_m2": 2.01, "rough_electron_barrier_at_the_opposite_face_eV": 2.89, "k_mesh": [6, 2, 1], "largest_force_eV_per_angstrom": 0.027, "relaxation_settled": true, "thickest_mixed_layer_angstrom": 0.0, "contact_atoms": 78, "contact_atoms_over_3.6_angstrom_from_the_semiconductors": 60, "structure_from_the_learned_potential": {"lattice_angstrom": [[4.659, 2.69, 0.0], [-6.212, 10.759, 0.0], [-3.039, 5.393, 37.171]], "species": ["Al", "Al", "Al", "Al", "Al", "Al", "Ni", "Ni", "Ni", "Ni", "Ni", "Ni", "Ni", "Ni", "Ni", "Al", "Al", "Al", "Al", "Al", "Al", "Ni", "Ni", "Ni", "Al", "Al", "Al", "Al", "Al", "Al", "Al", "Al", "N", "N", "N", "N", "N", "N", "N", "N", "Al", "Al", "Al", "Al", "Al", "Al", "Al", "Al", "N", "N", "N", "N", "N", "N", "N", "N", "Al", "Al", "Al", "Al", "Al", "Al", "Al", "Al", "N", "N", "N", "N", "N", "N", "N", "N", "Al", "Al", "Al", "Al", "Al", "Al", "Al", "Al", "N", "N", "N", "N", "N", "N", "N", "N", "Al", "Al", "Al", "Al", "Al", "Al", "Al", "Al", "N", "N", "N", "N", "N", "N", "N", "N", "Al", "Al", "Al", "Al", "Al", "Al", "Al", "Al", "N", "N", "N", "N", "N", "N", "N", "N", "Al", "Al", "Al", "Al", "Al", "Al", "Al", "Al", "N", "N", "N", "N", "N", "N", "N", "N", "Al", "Al", "Al", "Al", "Al", "Al", "Al", "Al", "N", "N", "N", "N", "N", "N", "N", "N", "Al", "Al", "Al", "Al", "Al", "Al", "Al", "Al", "N", "N", "N", "N", "N", "N", "N", "N", "Al", "Al", "Al", "Al", "Al", "Ni", "Ni", "Ni", "Ni", "Ni", "Ni", "Ni", "Al", "Al", "Al", "Al", "Al", "Al", "Ni", "Al", "Ni", "Al", "Ni", "Al", "Ni", "Al", "Ni", "Al", "Ni", "Al", "Ni", "Al", "Ni", "Al", "Ni", "Al", "Ni", "Al", "Ni", "Al", "Ni", "Al", "Ni", "Al", "Ni", "Al", "Ni", "Al", "Ni", "Al", "Ni", "Al", "Ni", "Al"], "cartesian_positions_angstrom": [[-2.164, 11.924, -14.845], [-0.092, 8.34, -14.841], [-4.508, 10.572, -14.841], [-0.346, 3.411, -14.811], [-2.438, 6.983, -14.837], [1.952, 4.738, -14.806], [-2.303, 9.45, -14.909], [-0.503, 0.955, -14.885], [-2.55, 4.5, -14.882], [-0.24, 5.888, -14.878], [1.852, 2.265, -14.88], [-4.625, 8.114, -14.895], [-1.526, 2.73, -12.819], [-1.276, 7.683, -12.801], [-3.324, 11.23, -12.797], [-1.146, 10.125, -12.83], [0.67, 1.604, -12.796], [-1.405, 5.196, -12.79], [0.936, 6.542, -12.769], [3.007, 2.959, -12.769], [-3.454, 8.791, -12.767], [-5.669, 9.92, -12.692], [-3.588, 6.312, -12.671], [0.803, 4.076, -12.574], [3.106, 5.381, -10.344], [-1.538, 8.049, -10.331], [-3.115, 10.783, -10.329], [-6.184, 10.726, -10.272], [-3.122, 5.418, -10.264], [0.021, 5.342, -10.223], [1.532, 2.724, -10.221], [-0.004, 10.75, -10.198], [-3.097, 8.971, -9.712], [3.124, 3.58, -9.695], [1.556, 6.295, -9.692], [-1.538, 6.265, -9.675], [1.552, 0.913, -9.675], [-1.558, 11.64, -9.651], [-0.018, 8.965, -9.644], [-0.023, 3.572, -9.622], [-3.098, 8.97, -7.763], [3.112, 3.589, -7.756], [1.558, 6.28, -7.755], [-1.55, 6.277, -7.748], [1.555, 0.898, -7.749], [-1.558, 11.654, -7.734], [-0.004, 8.961, -7.73], [-0.008, 3.582, -7.718], [-4.652, 8.073, -7.186], [0.001, 0.002, -7.18], [1.56, 2.69, -7.179], [0.004, 5.384, -7.178], [-3.102, 5.379, -7.178], [-3.108, 10.755, -7.178], [-1.559, 8.068, -7.177], [3.098, 5.374, -7.171], [-4.655, 8.071, -5.267], [-3.107, 10.757, -5.264], [1.555, 8.069, -5.264], [-1.555, 8.069, -5.263], [3.103, 5.377, -5.26], [0.002, 5.382, -5.264], [0.001, 0.001, -5.265], [1.557, 2.689, -5.264], [-1.553, 11.655, -4.69], [1.553, 0.896, -4.687], [-0.0, 8.966, -4.69], [-3.106, 8.966, -4.684], [1.553, 6.277, -4.683], [-1.553, 6.276, -4.686], [3.107, 3.585, -4.684], [0.0, 3.586, -4.69], [-1.553, 11.656, -2.781], [1.553, 0.897, -2.781], [0.0, 8.966, -2.781], [-3.106, 8.966, -2.781], [1.553, 6.276, -2.781], [-1.553, 6.276, -2.781], [3.106, 3.586, -2.781], [0.0, 3.586, -2.781], [-4.659, 8.069, -2.193], [-3.106, 10.759, -2.193], [1.553, 8.069, -2.193], [-1.553, 8.069, -2.193], [3.106, 5.38, -2.193], [0.0, 5.38, -2.193], [0.0, 0.0, -2.193], [1.553, 2.69, -2.193], [-4.659, 8.069, -0.294], [-3.106, 10.759, -0.294], [1.553, 8.069, -0.294], [-1.553, 8.069, -0.294], [3.106, 5.38, -0.294], [0.0, 5.38, -0.294], [0.0, 0.0, -0.294], [1.553, 2.69, -0.294], [-1.553, 11.656, 0.294], [1.553, 0.897, 0.294], [0.0, 8.966, 0.294], [-3.106, 8.966, 0.294], [1.553, 6.276, 0.294], [-1.553, 6.276, 0.294], [3.106, 3.586, 0.294], [0.0, 3.586, 0.294], [-1.553, 11.656, 2.193], [1.553, 0.897, 2.193], [0.0, 8.966, 2.193], [-3.106, 8.966, 2.193], [1.553, 6.276, 2.193], [-1.553, 6.276, 2.193], [3.106, 3.586, 2.193], [0.0, 3.586, 2.193], [-4.659, 8.069, 2.781], [-3.106, 10.759, 2.781], [1.553, 8.069, 2.781], [-1.553, 8.069, 2.781], [3.106, 5.38, 2.781], [0.0, 5.38, 2.781], [0.0, 0.0, 2.781], [1.553, 2.69, 2.781], [-4.66, 8.068, 4.671], [-3.106, 10.762, 4.673], [1.554, 8.064, 4.671], [-1.55, 8.067, 4.673], [3.11, 5.381, 4.677], [0.004, 5.378, 4.677], [-0.004, 0.003, 4.671], [1.554, 2.693, 4.677], [-1.552, 11.661, 5.282], [1.548, 0.895, 5.274], [0.005, 8.964, 5.282], [-3.107, 8.965, 5.266], [1.557, 6.272, 5.29], [-1.556, 6.271, 5.274], [3.105, 3.591, 5.29], [0.003, 3.587, 5.288], [-3.112, 8.963, 7.142], [-1.562, 6.264, 7.154], [1.538, 0.895, 7.154], [0.011, 8.958, 7.169], [-1.554, 11.669, 7.169], [0.008, 3.591, 7.179], [1.566, 6.265, 7.183], [3.104, 3.604, 7.184], [-1.556, 8.063, 7.742], [-3.113, 10.76, 7.741], [-0.011, 5.395, 7.777], [1.562, 2.672, 7.778], [-0.001, 10.758, 7.782], [1.558, 8.048, 7.809], [4.643, 2.704, 7.809], [-1.526, 2.706, 7.823], [-1.576, 8.077, 9.596], [-3.11, 10.734, 9.596], [-0.025, 5.405, 9.653], [1.563, 2.654, 9.654], [-4.64, 8.08, 9.662], [4.565, 2.751, 9.701], [1.559, 7.956, 9.701], [-1.446, 2.751, 9.738], [-1.575, 11.682, 10.225], [0.013, 8.934, 10.225], [-3.093, 8.973, 10.238], [-1.606, 6.291, 10.289], [-4.671, 11.601, 10.292], [0.129, 3.66, 10.318], [1.561, 6.158, 10.364], [3.007, 3.651, 10.364], [1.541, 4.476, 11.556], [-2.113, 6.776, 12.028], [-4.502, 10.916, 12.03], [-1.783, 11.584, 12.073], [-0.177, 8.806, 12.072], [-2.528, 9.297, 12.157], [-5.615, 10.012, 13.925], [-3.453, 6.267, 13.924], [-3.266, 11.303, 13.94], [-1.16, 7.655, 13.938], [0.94, 4.126, 13.906], [-1.483, 2.728, 14.003], [1.023, 6.54, 13.906], [3.072, 2.993, 13.911], [-1.261, 5.133, 14.035], [0.712, 1.718, 14.038], [-1.123, 10.109, 14.145], [-3.471, 8.752, 14.157], [1.919, 2.312, 16.091], [2.043, 4.765, 16.056], [-2.244, 9.464, 16.174], [-2.106, 11.945, 16.077], [-0.143, 5.884, 16.088], [-0.025, 8.342, 16.076], [-0.418, 0.942, 16.081], [-0.284, 3.422, 16.04], [-4.575, 8.118, 16.158], [-4.438, 10.609, 16.086], [-2.498, 4.545, 16.077], [-2.348, 6.99, 16.084], [-3.27, 11.265, 18.158], [3.075, 2.973, 18.164], [-1.196, 7.673, 18.155], [-1.073, 10.14, 18.221], [0.875, 4.091, 18.138], [1.007, 6.556, 18.16], [-5.601, 9.921, 18.158], [0.744, 1.627, 18.155], [-3.526, 6.327, 18.157], [-3.402, 8.795, 18.217], [-1.452, 2.748, 18.125], [-1.324, 5.209, 18.151], [-2.235, 9.468, 20.3], [-2.106, 11.936, 20.231], [-0.16, 5.878, 20.231], [-0.034, 8.346, 20.228], [1.905, 2.3, 20.233], [2.04, 4.764, 20.21], [-4.564, 8.123, 20.274], [-4.435, 10.591, 20.232], [-2.492, 4.542, 20.243], [-2.362, 7.002, 20.23], [-0.418, 0.948, 20.248], [-0.293, 3.417, 20.206]]}, "structure_relaxed_in_r2scan": {"lattice_angstrom": [[4.659, 2.69, 0.0], [-6.212, 10.759, 0.0], [-2.997, 5.419, 37.137]], "species": ["Al", "Al", "Al", "Al", "Al", "Al", "Ni", "Ni", "Ni", "Ni", "Ni", "Ni", "Ni", "Ni", "Ni", "Al", "Al", "Al", "Al", "Al", "Al", "Ni", "Ni", "Ni", "Al", "Al", "Al", "Al", "Al", "Al", "Al", "Al", "N", "N", "N", "N", "N", "N", "N", "N", "Al", "Al", "Al", "Al", "Al", "Al", "Al", "Al", "N", "N", "N", "N", "N", "N", "N", "N", "Al", "Al", "Al", "Al", "Al", "Al", "Al", "Al", "N", "N", "N", "N", "N", "N", "N", "N", "Al", "Al", "Al", "Al", "Al", "Al", "Al", "Al", "N", "N", "N", "N", "N", "N", "N", "N", "Al", "Al", "Al", "Al", "Al", "Al", "Al", "Al", "N", "N", "N", "N", "N", "N", "N", "N", "Al", "Al", "Al", "Al", "Al", "Al", "Al", "Al", "N", "N", "N", "N", "N", "N", "N", "N", "Al", "Al", "Al", "Al", "Al", "Al", "Al", "Al", "N", "N", "N", "N", "N", "N", "N", "N", "Al", "Al", "Al", "Al", "Al", "Al", "Al", "Al", "N", "N", "N", "N", "N", "N", "N", "N", "Al", "Al", "Al", "Al", "Al", "Al", "Al", "Al", "N", "N", "N", "N", "N", "N", "N", "N", "Al", "Al", "Al", "Al", "Al", "Ni", "Ni", "Ni", "Ni", "Ni", "Ni", "Ni", "Al", "Al", "Al", "Al", "Al", "Al", "Ni", "Al", "Ni", "Al", "Ni", "Al", "Ni", "Al", "Ni", "Al", "Ni", "Al", "Ni", "Al", "Ni", "Al", "Ni", "Al", "Ni", "Al", "Ni", "Al", "Ni", "Al", "Ni", "Al", "Ni", "Al", "Ni", "Al", "Ni", "Al", "Ni", "Al", "Ni", "Al"], "cartesian_positions_angstrom": [[-2.174, 11.917, -14.838], [-0.104, 8.334, -14.835], [-4.53, 10.563, -14.83], [-0.355, 3.405, -14.759], [-2.458, 6.97, -14.827], [1.93, 4.725, -14.751], [-2.323, 9.44, -14.9], [-0.531, 0.96, -14.864], [-2.56, 4.475, -14.863], [-0.269, 5.899, -14.877], [1.847, 2.234, -14.878], [-4.642, 8.106, -14.903], [-1.539, 2.721, -12.781], [-1.287, 7.674, -12.804], [-3.336, 11.223, -12.801], [-1.154, 10.117, -12.842], [0.66, 1.6, -12.795], [-1.412, 5.189, -12.793], [0.915, 6.53, -12.771], [2.986, 2.944, -12.77], [-3.478, 8.776, -12.787], [-5.688, 9.911, -12.684], [-3.601, 6.296, -12.669], [0.791, 4.068, -12.514], [3.106, 5.381, -10.339], [-1.534, 8.046, -10.35], [-3.117, 10.789, -10.348], [-6.191, 10.731, -10.294], [-3.12, 5.412, -10.288], [0.02, 5.342, -10.244], [1.53, 2.726, -10.242], [-0.0, 10.756, -10.231], [-3.092, 8.975, -9.709], [3.12, 3.58, -9.679], [1.554, 6.292, -9.677], [-1.541, 6.264, -9.671], [1.548, 0.913, -9.671], [-1.556, 11.642, -9.651], [-0.015, 8.968, -9.647], [-0.021, 3.574, -9.608], [-3.096, 8.972, -7.788], [3.113, 3.588, -7.77], [1.557, 6.281, -7.769], [-1.55, 6.277, -7.767], [1.555, 0.899, -7.767], [-1.555, 11.655, -7.756], [-0.002, 8.964, -7.754], [-0.005, 3.584, -7.73], [-4.65, 8.075, -7.18], [0.003, 0.001, -7.171], [1.56, 2.69, -7.167], [0.004, 5.386, -7.166], [-3.103, 5.382, -7.17], [-3.107, 10.757, -7.174], [-1.556, 8.07, -7.173], [3.098, 5.375, -7.162], [-4.655, 8.072, -5.277], [-3.106, 10.757, -5.274], [1.555, 8.07, -5.272], [-1.555, 8.07, -5.274], [3.103, 5.378, -5.267], [0.002, 5.384, -5.269], [0.002, 0.001, -5.272], [1.558, 2.689, -5.27], [-1.552, 11.655, -4.683], [1.555, 0.896, -4.679], [-0.0, 8.968, -4.683], [-3.105, 8.967, -4.678], [1.554, 6.279, -4.676], [-1.552, 6.278, -4.678], [3.108, 3.586, -4.676], [0.001, 3.587, -4.682], [-1.553, 11.656, -2.781], [1.553, 0.897, -2.781], [0.0, 8.966, -2.781], [-3.106, 8.966, -2.781], [1.553, 6.276, -2.781], [-1.553, 6.276, -2.781], [3.106, 3.586, -2.781], [0.0, 3.586, -2.781], [-4.659, 8.069, -2.193], [-3.106, 10.759, -2.193], [1.553, 8.069, -2.193], [-1.553, 8.069, -2.193], [3.106, 5.38, -2.193], [0.0, 5.38, -2.193], [0.0, 0.0, -2.193], [1.553, 2.69, -2.193], [-4.659, 8.069, -0.294], [-3.106, 10.759, -0.294], [1.553, 8.069, -0.294], [-1.553, 8.069, -0.294], [3.106, 5.38, -0.294], [0.0, 5.38, -0.294], [0.0, 0.0, -0.294], [1.553, 2.69, -0.294], [-1.553, 11.656, 0.294], [1.553, 0.897, 0.294], [0.0, 8.966, 0.294], [-3.106, 8.966, 0.294], [1.553, 6.276, 0.294], [-1.553, 6.276, 0.294], [3.106, 3.586, 0.294], [0.0, 3.586, 0.294], [-1.553, 11.656, 2.193], [1.553, 0.897, 2.193], [0.0, 8.966, 2.193], [-3.106, 8.966, 2.193], [1.553, 6.276, 2.193], [-1.553, 6.276, 2.193], [3.106, 3.586, 2.193], [0.0, 3.586, 2.193], [-4.659, 8.069, 2.781], [-3.106, 10.759, 2.781], [1.553, 8.069, 2.781], [-1.553, 8.069, 2.781], [3.106, 5.38, 2.781], [0.0, 5.38, 2.781], [0.0, 0.0, 2.781], [1.553, 2.69, 2.781], [-4.664, 8.066, 4.679], [-3.11, 10.759, 4.68], [1.55, 8.062, 4.676], [-1.555, 8.065, 4.68], [3.107, 5.38, 4.681], [-0.001, 5.377, 4.682], [-0.008, 0.001, 4.676], [1.551, 2.69, 4.682], [-1.557, 11.66, 5.273], [1.543, 0.893, 5.266], [0.002, 8.96, 5.273], [-3.111, 8.963, 5.261], [1.554, 6.27, 5.281], [-1.561, 6.269, 5.266], [3.101, 3.59, 5.281], [-0.0, 3.586, 5.278], [-3.118, 8.959, 7.153], [-1.57, 6.261, 7.159], [1.532, 0.889, 7.159], [0.003, 8.951, 7.173], [-1.564, 11.665, 7.173], [0.005, 3.589, 7.18], [1.562, 6.263, 7.186], [3.099, 3.6, 7.186], [-1.562, 8.057, 7.726], [-3.121, 10.757, 7.726], [-0.015, 5.391, 7.754], [1.556, 2.671, 7.754], [-0.013, 10.751, 7.752], [1.55, 8.042, 7.792], [4.634, 2.701, 7.792], [-1.53, 2.703, 7.801], [-1.588, 8.071, 9.604], [-3.121, 10.728, 9.604], [-0.032, 5.403, 9.644], [1.557, 2.649, 9.644], [-4.654, 8.072, 9.65], [4.557, 2.742, 9.71], [1.548, 7.955, 9.709], [-1.454, 2.747, 9.732], [-1.584, 11.674, 10.198], [0.001, 8.93, 10.197], [-3.108, 8.964, 10.178], [-1.608, 6.281, 10.256], [-4.682, 11.605, 10.256], [0.123, 3.657, 10.286], [1.555, 6.149, 10.332], [2.997, 3.651, 10.332], [1.522, 4.465, 11.555], [-2.04, 6.735, 12.028], [-4.504, 11.004, 12.029], [-1.746, 11.561, 12.062], [-0.178, 8.845, 12.062], [-2.586, 9.265, 12.099], [-5.586, 10.038, 13.89], [-3.417, 6.28, 13.89], [-3.23, 11.294, 13.939], [-1.151, 7.692, 13.939], [0.978, 4.15, 13.893], [-1.466, 2.739, 14.031], [1.033, 6.569, 13.885], [3.1, 2.988, 13.887], [-1.227, 5.137, 14.025], [0.73, 1.747, 14.027], [-1.072, 10.139, 14.179], [-3.43, 8.778, 14.204], [1.952, 2.328, 16.058], [2.062, 4.777, 16.051], [-2.208, 9.485, 16.201], [-2.073, 11.962, 16.057], [-0.114, 5.907, 16.055], [0.005, 8.362, 16.057], [-0.404, 0.969, 16.044], [-0.25, 3.442, 16.027], [-4.546, 8.135, 16.234], [-4.413, 10.621, 16.061], [-2.468, 4.545, 16.042], [-2.326, 7.007, 16.061], [-3.248, 11.284, 18.138], [3.102, 2.988, 18.137], [-1.17, 7.685, 18.137], [-1.049, 10.154, 18.244], [0.898, 4.105, 18.138], [1.033, 6.573, 18.135], [-5.572, 9.935, 18.151], [0.769, 1.642, 18.121], [-3.5, 6.346, 18.151], [-3.37, 8.814, 18.238], [-1.426, 2.763, 18.091], [-1.299, 5.225, 18.119], [-2.206, 9.486, 20.315], [-2.082, 11.953, 20.214], [-0.135, 5.892, 20.204], [-0.007, 8.359, 20.213], [1.929, 2.317, 20.207], [2.068, 4.78, 20.184], [-4.54, 8.138, 20.296], [-4.408, 10.606, 20.219], [-2.469, 4.564, 20.201], [-2.337, 7.018, 20.218], [-0.388, 0.959, 20.204], [-0.271, 3.43, 20.177]]}}, {"contact_face": "(100)", "contact_strains_percent": [-5.1, -6.1], "area_angstrom2": 58.5, "formula": "Al102N63Ni40", "electron_barrier_eV": 1.91, "hole_barrier_eV": 3.7, "interface_energy_J_per_m2": 2.0, "rough_electron_barrier_at_the_opposite_face_eV": 2.96, "k_mesh": [6, 4, 1], "largest_force_eV_per_angstrom": 0.017, "relaxation_settled": true, "thickest_mixed_layer_angstrom": 0.0, "contact_atoms": 79, "contact_atoms_over_3.6_angstrom_from_the_semiconductors": 62, "structure_from_the_learned_potential": {"lattice_angstrom": [[4.659, 2.69, 0.0], [-7.765, 8.069, 0.0], [-5.901, 2.656, 38.443]], "species": ["Ni", "Ni", "Ni", "Ni", "Ni", "Ni", "Ni", "Ni", "Al", "Al", "Al", "Al", "Al", "Al", "Al", "Al", "Ni", "Ni", "Ni", "Ni", "Ni", "Ni", "Ni", "Ni", "Al", "Al", "Al", "Al", "Al", "Al", "Al", "N", "N", "N", "N", "N", "N", "N", "Al", "Al", "Al", "Al", "Al", "Al", "Al", "N", "N", "N", "N", "N", "N", "N", "Al", "Al", "Al", "Al", "Al", "Al", "Al", "N", "N", "N", "N", "N", "N", "N", "Al", "Al", "Al", "Al", "Al", "Al", "Al", "N", "N", "N", "N", "N", "N", "N", "Al", "Al", "Al", "Al", "Al", "Al", "Al", "N", "N", "N", "N", "N", "N", "N", "Al", "Al", "Al", "Al", "Al", "Al", "Al", "N", "N", "N", "N", "N", "N", "N", "Al", "Al", "Al", "Al", "Al", "Al", "Al", "N", "N", "N", "N", "N", "N", "N", "Al", "Al", "Al", "Al", "Al", "Al", "Al", "N", "N", "N", "N", "N", "N", "N", "Al", "Al", "Al", "Al", "Al", "Al", "Al", "N", "N", "N", "N", "N", "N", "N", "Al", "Al", "Al", "Al", "Al", "Al", "Al", "Ni", "Ni", "Ni", "Ni", "Ni", "Ni", "Ni", "Ni", "Al", "Al", "Al", "Al", "Al", "Al", "Al", "Al", "Ni", "Ni", "Ni", "Ni", "Ni", "Ni", "Ni", "Ni", "Al", "Al", "Al", "Al", "Al", "Al", "Al", "Al", "Ni", "Ni", "Ni", "Ni", "Ni", "Ni", "Ni", "Ni", "Al", "Al", "Al", "Al", "Al", "Al", "Al", "Al"], "cartesian_positions_angstrom": [[-3.738, 4.099, -15.418], [-1.407, 5.445, -15.416], [-0.044, 3.067, -15.415], [-5.117, 6.471, -15.414], [-6.466, 8.803, -15.393], [2.298, 4.421, -15.374], [-2.772, 7.824, -15.372], [-4.117, 10.16, -15.341], [0.423, 4.938, -13.855], [-3.264, 5.941, -13.855], [-1.879, 3.598, -13.826], [-0.913, 7.308, -13.82], [1.768, 2.578, -13.794], [-4.635, 8.288, -13.792], [-0.508, 1.26, -13.72], [-2.254, 9.665, -13.716], [2.248, 4.452, -12.389], [-2.771, 7.763, -12.389], [-1.422, 5.462, -12.372], [-4.153, 10.139, -12.37], [-3.725, 4.078, -12.364], [-0.061, 3.179, -12.236], [-5.024, 6.402, -12.227], [-6.413, 8.837, -12.165], [-4.617, 8.108, -10.354], [1.609, 2.702, -10.352], [-3.099, 5.408, -10.312], [0.025, 5.368, -10.307], [-1.575, 2.694, -10.237], [-1.561, 8.047, -10.234], [4.637, 2.677, -10.202], [1.563, 0.9, -9.728], [-4.664, 6.301, -9.715], [0.02, 3.568, -9.713], [-3.116, 3.61, -9.664], [-1.537, 6.256, -9.659], [3.103, 3.596, -9.624], [-3.099, 8.958, -9.623], [1.558, 0.899, -7.764], [-4.661, 6.286, -7.761], [0.008, 3.579, -7.76], [-3.114, 3.597, -7.74], [-1.548, 6.264, -7.738], [3.099, 3.59, -7.719], [-3.107, 8.959, -7.719], [-7.757, 8.074, -7.182], [-1.543, 8.063, -7.182], [-3.114, 5.389, -7.178], [-1.553, 2.701, -7.182], [1.549, 2.681, -7.176], [-4.667, 8.069, -7.177], [0.005, 5.367, -7.178], [-4.662, 8.068, -5.262], [-3.108, 5.382, -5.264], [-1.547, 8.068, -5.265], [-1.551, 2.695, -5.265], [0.002, 5.376, -5.264], [0.004, 0.002, -5.264], [1.551, 2.686, -5.262], [1.553, 0.896, -4.683], [-4.659, 6.277, -4.684], [-3.105, 8.964, -4.693], [-3.106, 3.587, -4.689], [-1.552, 6.274, -4.689], [3.106, 3.587, -4.693], [0.001, 3.585, -4.684], [1.553, 0.897, -2.781], [-4.659, 6.276, -2.781], [-3.106, 8.966, -2.781], [-3.106, 3.586, -2.781], [-1.553, 6.276, -2.781], [3.106, 3.586, -2.781], [0.0, 3.586, -2.781], [-4.659, 8.069, -2.193], [-3.106, 5.38, -2.193], [-1.553, 8.069, -2.193], [-1.553, 2.69, -2.193], [0.0, 5.38, -2.193], [0.0, 0.0, -2.193], [1.553, 2.69, -2.193], [-4.659, 8.069, -0.294], [-3.106, 5.38, -0.294], [-1.553, 8.069, -0.294], [-1.553, 2.69, -0.294], [0.0, 5.38, -0.294], [0.0, 0.0, -0.294], [1.553, 2.69, -0.294], [1.553, 0.897, 0.294], [-4.659, 6.276, 0.294], [-3.106, 8.966, 0.294], [-3.106, 3.586, 0.294], [-1.553, 6.276, 0.294], [3.106, 3.586, 0.294], [0.0, 3.586, 0.294], [1.553, 0.897, 2.193], [-4.659, 6.276, 2.193], [-3.106, 8.966, 2.193], [-3.106, 3.586, 2.193], [-1.553, 6.276, 2.193], [3.106, 3.586, 2.193], [0.0, 3.586, 2.193], [-4.659, 8.069, 2.781], [-3.106, 5.38, 2.781], [-1.553, 8.069, 2.781], [-1.553, 2.69, 2.781], [0.0, 5.38, 2.781], [0.0, 0.0, 2.781], [1.553, 2.69, 2.781], [-4.659, 8.069, 4.673], [-3.107, 5.382, 4.671], [-1.554, 8.073, 4.674], [-1.551, 2.688, 4.668], [0.0, 5.382, 4.668], [0.003, -0.003, 4.674], [1.555, 2.687, 4.671], [1.555, 0.894, 5.294], [-4.66, 6.279, 5.294], [-3.111, 8.962, 5.294], [-3.104, 3.586, 5.275], [-1.554, 6.279, 5.279], [3.108, 3.583, 5.278], [0.001, 3.587, 5.275], [-0.0, 3.593, 7.151], [-3.101, 3.583, 7.151], [3.111, 3.581, 7.156], [-1.556, 6.284, 7.156], [-3.117, 8.959, 7.179], [-4.658, 6.28, 7.181], [-6.209, 8.964, 7.181], [-1.544, 2.682, 7.769], [-0.003, 5.391, 7.77], [-3.098, 5.37, 7.783], [1.549, 2.701, 7.782], [-1.557, 8.074, 7.793], [-3.104, 10.753, 7.792], [-4.666, 8.065, 7.847], [-1.524, 2.667, 9.636], [-0.005, 5.416, 9.636], [-3.075, 5.344, 9.65], [1.538, 2.734, 9.649], [-1.557, 8.079, 9.663], [-3.099, 10.751, 9.663], [-4.673, 8.06, 9.747], [-3.073, 3.531, 10.277], [-0.032, 3.643, 10.277], [-1.567, 6.299, 10.286], [3.119, 3.563, 10.286], [1.515, 0.953, 10.314], [-4.629, 6.214, 10.316], [-3.105, 8.966, 10.33], [1.241, 1.348, 12.158], [-4.422, 5.777, 12.161], [-0.299, 4.004, 12.156], [-2.893, 3.116, 12.157], [-1.735, 6.508, 12.192], [3.216, 3.311, 12.192], [-3.114, 8.96, 12.241], [-2.275, 4.772, 13.66], [0.04, 6.109, 13.664], [-0.899, 2.358, 13.662], [1.443, 3.71, 13.662], [-4.924, 9.461, 13.783], [-3.583, 7.14, 13.785], [-7.348, 8.066, 13.79], [-1.346, 8.428, 13.792], [-0.422, 4.236, 15.229], [-2.75, 2.892, 15.229], [-5.465, 7.602, 15.273], [0.935, 1.892, 15.263], [-4.103, 5.24, 15.265], [3.258, 3.244, 15.309], [-1.771, 6.574, 15.313], [-3.138, 8.946, 15.373], [-1.272, 8.432, 16.828], [-7.308, 8.128, 16.829], [-0.911, 2.407, 16.811], [-2.255, 4.717, 16.812], [-3.625, 7.074, 16.832], [-5.003, 9.459, 16.831], [1.41, 3.747, 16.81], [0.082, 6.066, 16.808], [-1.772, 6.583, 18.375], [-3.136, 8.945, 18.378], [3.264, 3.235, 18.383], [-2.749, 2.887, 18.39], [-4.104, 5.234, 18.383], [-5.468, 7.6, 18.389], [0.934, 1.894, 18.394], [-0.418, 4.237, 18.392], [-1.29, 8.434, 19.942], [-7.312, 8.102, 19.949], [-0.909, 2.389, 19.951], [-2.264, 4.739, 19.938], [-3.618, 7.088, 19.934], [-4.978, 9.448, 19.948], [1.425, 3.736, 19.957], [0.067, 6.086, 19.95], [-1.78, 6.579, 21.498], [-3.134, 8.934, 21.498], [3.267, 3.236, 21.507], [-2.748, 2.904, 21.513], [-4.097, 5.24, 21.507], [-5.458, 7.589, 21.498], [0.935, 1.885, 21.501], [-0.43, 4.24, 21.501]]}, "structure_relaxed_in_r2scan": {"lattice_angstrom": [[4.659, 2.69, 0.0], [-7.765, 8.069, 0.0], [-5.898, 2.654, 38.485]], "species": ["Ni", "Ni", "Ni", "Ni", "Ni", "Ni", "Ni", "Ni", "Al", "Al", "Al", "Al", "Al", "Al", "Al", "Al", "Ni", "Ni", "Ni", "Ni", "Ni", "Ni", "Ni", "Ni", "Al", "Al", "Al", "Al", "Al", "Al", "Al", "N", "N", "N", "N", "N", "N", "N", "Al", "Al", "Al", "Al", "Al", "Al", "Al", "N", "N", "N", "N", "N", "N", "N", "Al", "Al", "Al", "Al", "Al", "Al", "Al", "N", "N", "N", "N", "N", "N", "N", "Al", "Al", "Al", "Al", "Al", "Al", "Al", "N", "N", "N", "N", "N", "N", "N", "Al", "Al", "Al", "Al", "Al", "Al", "Al", "N", "N", "N", "N", "N", "N", "N", "Al", "Al", "Al", "Al", "Al", "Al", "Al", "N", "N", "N", "N", "N", "N", "N", "Al", "Al", "Al", "Al", "Al", "Al", "Al", "N", "N", "N", "N", "N", "N", "N", "Al", "Al", "Al", "Al", "Al", "Al", "Al", "N", "N", "N", "N", "N", "N", "N", "Al", "Al", "Al", "Al", "Al", "Al", "Al", "N", "N", "N", "N", "N", "N", "N", "Al", "Al", "Al", "Al", "Al", "Al", "Al", "Ni", "Ni", "Ni", "Ni", "Ni", "Ni", "Ni", "Ni", "Al", "Al", "Al", "Al", "Al", "Al", "Al", "Al", "Ni", "Ni", "Ni", "Ni", "Ni", "Ni", "Ni", "Ni", "Al", "Al", "Al", "Al", "Al", "Al", "Al", "Al", "Ni", "Ni", "Ni", "Ni", "Ni", "Ni", "Ni", "Ni", "Al", "Al", "Al", "Al", "Al", "Al", "Al", "Al"], "cartesian_positions_angstrom": [[-3.744, 4.102, -15.444], [-1.412, 5.445, -15.444], [-0.05, 3.074, -15.459], [-5.118, 6.47, -15.453], [-6.468, 8.806, -15.445], [2.289, 4.425, -15.407], [-2.775, 7.821, -15.405], [-4.124, 10.159, -15.384], [0.42, 4.937, -13.887], [-3.266, 5.942, -13.886], [-1.884, 3.597, -13.864], [-0.921, 7.308, -13.861], [1.766, 2.578, -13.846], [-4.637, 8.291, -13.843], [-0.514, 1.259, -13.793], [-2.263, 9.666, -13.789], [2.246, 4.449, -12.43], [-2.777, 7.77, -12.431], [-1.418, 5.454, -12.407], [-4.156, 10.144, -12.419], [-3.738, 4.09, -12.404], [-0.055, 3.149, -12.293], [-5.054, 6.426, -12.294], [-6.425, 8.831, -12.242], [-4.619, 8.102, -10.356], [1.602, 2.707, -10.355], [-3.096, 5.4, -10.328], [0.021, 5.376, -10.328], [-1.573, 2.689, -10.276], [-1.563, 8.052, -10.275], [4.638, 2.677, -10.249], [1.565, 0.903, -9.707], [-4.656, 6.293, -9.697], [0.016, 3.579, -9.696], [-3.108, 3.603, -9.657], [-1.54, 6.266, -9.655], [3.11, 3.594, -9.624], [-3.097, 8.964, -9.624], [1.557, 0.898, -7.784], [-4.66, 6.283, -7.782], [0.005, 3.581, -7.781], [-3.112, 3.594, -7.763], [-1.549, 6.267, -7.762], [3.101, 3.588, -7.744], [-3.106, 8.96, -7.744], [-7.758, 8.073, -7.17], [-1.545, 8.065, -7.171], [-3.112, 5.386, -7.17], [-1.553, 2.698, -7.171], [1.549, 2.683, -7.17], [-4.666, 8.068, -7.17], [0.003, 5.37, -7.171], [-4.662, 8.068, -5.273], [-3.109, 5.382, -5.274], [-1.549, 8.068, -5.274], [-1.552, 2.694, -5.274], [0.001, 5.376, -5.274], [0.003, 0.002, -5.272], [1.55, 2.687, -5.273], [1.553, 0.896, -4.674], [-4.659, 6.277, -4.674], [-3.105, 8.965, -4.681], [-3.107, 3.588, -4.678], [-1.552, 6.274, -4.678], [3.105, 3.587, -4.681], [0.001, 3.585, -4.675], [1.553, 0.897, -2.781], [-4.659, 6.276, -2.781], [-3.106, 8.966, -2.781], [-3.106, 3.586, -2.781], [-1.553, 6.276, -2.781], [3.106, 3.586, -2.781], [0.0, 3.586, -2.781], [-4.659, 8.069, -2.193], [-3.106, 5.38, -2.193], [-1.553, 8.069, -2.193], [-1.553, 2.69, -2.193], [0.0, 5.38, -2.193], [0.0, 0.0, -2.193], [1.553, 2.69, -2.193], [-4.659, 8.069, -0.294], [-3.106, 5.38, -0.294], [-1.553, 8.069, -0.294], [-1.553, 2.69, -0.294], [0.0, 5.38, -0.294], [0.0, 0.0, -0.294], [1.553, 2.69, -0.294], [1.553, 0.897, 0.294], [-4.659, 6.276, 0.294], [-3.106, 8.966, 0.294], [-3.106, 3.586, 0.294], [-1.553, 6.276, 0.294], [3.106, 3.586, 0.294], [0.0, 3.586, 0.294], [1.553, 0.897, 2.193], [-4.659, 6.276, 2.193], [-3.106, 8.966, 2.193], [-3.106, 3.586, 2.193], [-1.553, 6.276, 2.193], [3.106, 3.586, 2.193], [0.0, 3.586, 2.193], [-4.659, 8.069, 2.781], [-3.106, 5.38, 2.781], [-1.553, 8.069, 2.781], [-1.553, 2.69, 2.781], [0.0, 5.38, 2.781], [0.0, 0.0, 2.781], [1.553, 2.69, 2.781], [-4.659, 8.069, 4.678], [-3.107, 5.382, 4.678], [-1.554, 8.073, 4.682], [-1.55, 2.688, 4.674], [0.0, 5.382, 4.674], [0.003, -0.004, 4.682], [1.555, 2.686, 4.678], [1.557, 0.894, 5.284], [-4.659, 6.28, 5.284], [-3.111, 8.962, 5.286], [-3.102, 3.586, 5.263], [-1.554, 6.28, 5.269], [3.109, 3.582, 5.269], [0.002, 3.588, 5.263], [0.002, 3.593, 7.155], [-3.098, 3.582, 7.155], [3.114, 3.579, 7.162], [-1.554, 6.285, 7.162], [-3.116, 8.958, 7.189], [-4.657, 6.281, 7.187], [-6.206, 8.963, 7.187], [-1.541, 2.681, 7.74], [-0.001, 5.392, 7.741], [-3.098, 5.369, 7.757], [1.55, 2.7, 7.757], [-1.554, 8.077, 7.768], [-3.099, 10.752, 7.768], [-4.666, 8.064, 7.83], [-1.52, 2.666, 9.631], [-0.003, 5.417, 9.631], [-3.07, 5.34, 9.648], [1.538, 2.738, 9.648], [-1.549, 8.079, 9.662], [-3.094, 10.755, 9.662], [-4.675, 8.058, 9.765], [-3.068, 3.523, 10.236], [-0.034, 3.648, 10.236], [-1.567, 6.303, 10.235], [3.124, 3.558, 10.234], [1.514, 0.96, 10.296], [-4.621, 6.208, 10.296], [-3.098, 8.969, 10.287], [1.212, 1.401, 12.165], [-4.392, 5.724, 12.165], [-0.297, 4.009, 12.137], [-2.887, 3.113, 12.137], [-1.731, 6.507, 12.15], [3.22, 3.311, 12.149], [-3.095, 8.968, 12.195], [-2.299, 4.794, 13.617], [0.031, 6.122, 13.617], [-0.892, 2.34, 13.619], [1.454, 3.673, 13.612], [-4.897, 9.43, 13.754], [-3.595, 7.175, 13.754], [-7.342, 8.035, 13.762], [-1.369, 8.449, 13.762], [-0.422, 4.23, 15.179], [-2.755, 2.89, 15.178], [-5.468, 7.599, 15.273], [0.934, 1.888, 15.232], [-4.106, 5.237, 15.231], [3.253, 3.245, 15.276], [-1.769, 6.568, 15.276], [-3.138, 8.944, 15.382], [-1.267, 8.417, 16.811], [-7.318, 8.139, 16.816], [-0.92, 2.413, 16.801], [-2.253, 4.709, 16.801], [-3.62, 7.06, 16.82], [-5.011, 9.468, 16.819], [1.403, 3.753, 16.8], [0.084, 6.056, 16.794], [-1.771, 6.58, 18.364], [-3.136, 8.943, 18.36], [3.262, 3.235, 18.37], [-2.753, 2.887, 18.381], [-4.107, 5.23, 18.372], [-5.47, 7.597, 18.37], [0.932, 1.893, 18.38], [-0.419, 4.236, 18.383], [-1.296, 8.435, 19.94], [-7.314, 8.1, 19.937], [-0.91, 2.387, 19.934], [-2.267, 4.74, 19.926], [-3.622, 7.09, 19.921], [-4.978, 9.446, 19.936], [1.426, 3.731, 19.948], [0.064, 6.084, 19.945], [-1.785, 6.579, 21.491], [-3.139, 8.935, 21.494], [3.268, 3.233, 21.501], [-2.747, 2.9, 21.501], [-4.1, 5.243, 21.496], [-5.46, 7.592, 21.492], [0.935, 1.882, 21.495], [-0.43, 4.235, 21.493]]}}, {"contact_face": "(111)", "contact_strains_percent": [1.5, 1.5], "area_angstrom2": 58.5, "formula": "Al95N63Ni31", "electron_barrier_eV": 2.18, "hole_barrier_eV": 3.43, "interface_energy_J_per_m2": 2.63, "rough_electron_barrier_at_the_opposite_face_eV": 2.65, "k_mesh": [4, 4, 1], "largest_force_eV_per_angstrom": 0.041, "relaxation_settled": true, "thickest_mixed_layer_angstrom": 0.0, "contact_atoms": 63, "contact_atoms_over_3.6_angstrom_from_the_semiconductors": 41, "structure_from_the_learned_potential": {"lattice_angstrom": [[6.212, 5.38, 0.0], [-7.765, 2.69, 0.0], [1.009, 3.312, 36.162]], "species": ["Ni", "Ni", "Ni", "Ni", "Al", "Al", "Al", "Al", "Ni", "Ni", "Ni", "Al", "Al", "Al", "Al", "Ni", "Ni", "Ni", "Ni", "Al", "Al", "Al", "Al", "Al", "Al", "Al", "N", "N", "N", "N", "N", "N", "N", "Al", "Al", "Al", "Al", "Al", "Al", "Al", "N", "N", "N", "N", "N", "N", "N", "Al", "Al", "Al", "Al", "Al", "Al", "Al", "N", "N", "N", "N", "N", "N", "N", "Al", "Al", "Al", "Al", "Al", "Al", "Al", "N", "N", "N", "N", "N", "N", "N", "Al", "Al", "Al", "Al", "Al", "Al", "Al", "N", "N", "N", "N", "N", "N", "N", "Al", "Al", "Al", "Al", "Al", "Al", "Al", "N", "N", "N", "N", "N", "N", "N", "Al", "Al", "Al", "Al", "Al", "Al", "Al", "N", "N", "N", "N", "N", "N", "N", "Al", "Al", "Al", "Al", "Al", "Al", "Al", "N", "N", "N", "N", "N", "N", "N", "Al", "Al", "Al", "Al", "Al", "Al", "Al", "N", "N", "N", "N", "N", "N", "N", "Al", "Al", "Al", "Al", "Ni", "Ni", "Ni", "Ni", "Al", "Al", "Al", "Al", "Ni", "Ni", "Ni", "Ni", "Al", "Al", "Al", "Al", "Ni", "Ni", "Ni", "Ni", "Al", "Al", "Al", "Al", "Ni", "Ni", "Ni", "Ni", "Al", "Al", "Al", "Al", "Ni", "Ni", "Ni", "Ni", "Al", "Al", "Al", "Al"], "cartesian_positions_angstrom": [[2.862, 5.157, -15.288], [-0.221, 2.554, -15.27], [-1.023, 6.559, -15.263], [-4.095, 3.85, -15.249], [-1.786, 4.315, -14.555], [5.245, 5.682, -14.389], [1.279, 7.049, -14.371], [2.087, 2.853, -14.263], [0.502, 4.785, -13.621], [-2.555, 2.11, -13.622], [-3.28, 6.089, -13.576], [2.87, 5.136, -12.944], [-0.207, 2.568, -12.787], [-4.042, 3.823, -12.733], [-1.045, 6.698, -12.72], [-1.724, 4.398, -12.273], [-6.346, 3.563, -12.19], [-1.255, 0.495, -12.042], [1.352, 6.696, -12.024], [-0.07, 5.329, -10.359], [-3.042, 5.371, -10.343], [-1.572, 2.758, -10.32], [1.554, 2.622, -10.278], [3.104, 5.382, -10.273], [-7.689, 2.681, -10.16], [-4.705, 2.764, -10.159], [3.117, 3.561, -9.766], [1.517, 6.277, -9.763], [-1.546, 0.923, -9.751], [0.035, 3.569, -9.684], [-3.121, 3.594, -9.628], [-1.544, 6.276, -9.621], [-6.217, 3.606, -9.515], [3.111, 3.574, -7.791], [1.534, 6.274, -7.771], [-1.55, 0.906, -7.765], [0.013, 3.587, -7.758], [-3.102, 3.59, -7.724], [-1.556, 6.267, -7.723], [-6.214, 3.597, -7.64], [3.102, 5.38, -7.239], [-1.541, 2.688, -7.188], [0.004, 5.376, -7.179], [-3.116, 5.382, -7.171], [-4.65, 2.672, -7.165], [6.192, 5.378, -7.163], [1.565, 2.712, -7.158], [-4.651, 2.68, -5.253], [-3.11, 5.381, -5.26], [-1.548, 2.689, -5.266], [0.003, 5.377, -5.262], [-0.011, -0.002, -5.252], [1.558, 2.704, -5.253], [3.105, 5.378, -5.286], [-6.212, 3.587, -4.697], [3.109, 3.594, -4.686], [-3.103, 3.585, -4.69], [-1.552, 6.273, -4.688], [-1.562, 0.896, -4.692], [-0.002, 3.586, -4.685], [1.557, 6.268, -4.69], [-6.212, 3.586, -2.781], [3.106, 3.586, -2.781], [-3.106, 3.586, -2.781], [-1.553, 6.276, -2.781], [-1.553, 0.897, -2.781], [0.0, 3.586, -2.781], [1.553, 6.276, -2.781], [-4.659, 2.69, -2.193], [-3.106, 5.38, -2.193], [-1.553, 2.69, -2.193], [0.0, 5.38, -2.193], [0.0, 0.0, -2.193], [1.553, 2.69, -2.193], [3.106, 5.38, -2.193], [-4.659, 2.69, -0.294], [-3.106, 5.38, -0.294], [-1.553, 2.69, -0.294], [0.0, 5.38, -0.294], [0.0, 0.0, -0.294], [1.553, 2.69, -0.294], [3.106, 5.38, -0.294], [-6.212, 3.586, 0.294], [3.106, 3.586, 0.294], [-3.106, 3.586, 0.294], [-1.553, 6.276, 0.294], [-1.553, 0.897, 0.294], [0.0, 3.586, 0.294], [1.553, 6.276, 0.294], [-6.212, 3.586, 2.193], [3.106, 3.586, 2.193], [-3.106, 3.586, 2.193], [-1.553, 6.276, 2.193], [-1.553, 0.897, 2.193], [0.0, 3.586, 2.193], [1.553, 6.276, 2.193], [-4.659, 2.69, 2.781], [-3.106, 5.38, 2.781], [-1.553, 2.69, 2.781], [0.0, 5.38, 2.781], [0.0, 0.0, 2.781], [1.553, 2.69, 2.781], [3.106, 5.38, 2.781], [-4.658, 2.69, 4.677], [-3.101, 5.378, 4.668], [-1.55, 2.697, 4.674], [0.006, 5.375, 4.674], [-0.0, 0.004, 4.668], [1.547, 2.688, 4.674], [3.104, 5.377, 4.668], [-6.215, 3.585, 5.286], [3.105, 3.578, 5.27], [-3.105, 3.589, 5.286], [-1.545, 6.279, 5.27], [-1.56, 0.902, 5.27], [0.0, 3.586, 5.311], [1.556, 6.273, 5.286], [3.106, 3.558, 7.143], [-1.578, 0.911, 7.143], [-1.528, 6.291, 7.143], [-3.105, 3.592, 7.172], [-6.217, 3.585, 7.172], [1.558, 6.273, 7.173], [0.0, 3.587, 7.216], [-3.071, 5.408, 7.76], [-0.041, 0.016, 7.76], [3.114, 5.335, 7.762], [-4.659, 2.69, 7.77], [0.008, 5.399, 7.815], [1.566, 2.673, 7.816], [-1.574, 2.686, 7.816], [-2.972, 5.458, 9.614], [-0.133, 0.075, 9.613], [3.11, 5.226, 9.615], [-4.658, 2.691, 9.649], [1.561, 2.606, 9.715], [0.071, 5.426, 9.714], [-1.627, 2.726, 9.716], [0.001, 3.586, 10.2], [-3.166, 3.707, 10.278], [-6.285, 3.473, 10.277], [1.69, 6.27, 10.277], [-1.452, 6.386, 10.382], [3.153, 3.444, 10.384], [-1.698, 0.927, 10.385], [-3.971, 4.71, 11.808], [2.956, 6.469, 11.809], [-0.539, 7.653, 11.806], [-0.001, 3.591, 12.039], [-0.842, 1.315, 12.757], [-1.549, 5.449, 12.761], [2.385, 3.998, 12.761], [-4.659, 2.694, 13.037], [4.657, 4.483, 13.484], [1.521, 1.799, 13.498], [-2.313, 3.16, 13.509], [0.786, 5.802, 13.502], [3.098, 6.255, 14.234], [-3.867, 4.939, 14.234], [-0.794, 7.636, 14.226], [-0.003, 3.585, 14.359], [-0.793, 1.338, 15.155], [-1.554, 5.39, 15.158], [2.339, 4.026, 15.16], [-4.655, 2.689, 15.297], [-2.321, 3.148, 16.009], [1.538, 1.795, 15.983], [0.789, 5.809, 15.988], [4.65, 4.479, 15.984], [0.001, 3.583, 16.828], [-3.882, 4.938, 16.804], [3.112, 6.267, 16.812], [-0.786, 7.614, 16.763], [-4.666, 2.689, 17.667], [-0.779, 1.33, 17.627], [-1.551, 5.383, 17.632], [2.334, 4.033, 17.637], [-2.33, 3.131, 18.454], [1.55, 1.797, 18.444], [0.784, 5.82, 18.446], [4.652, 4.476, 18.451], [-0.779, 7.618, 19.211], [3.104, 6.245, 19.337], [-3.906, 4.942, 19.311], [0.021, 3.583, 19.313], [-4.653, 2.696, 20.108], [-0.782, 1.341, 20.109], [-1.557, 5.359, 20.101], [2.33, 4.038, 20.162]]}, "structure_relaxed_in_r2scan": {"lattice_angstrom": [[6.212, 5.38, 0.0], [-7.765, 2.69, 0.0], [1.021, 3.327, 36.182]], "species": ["Ni", "Ni", "Ni", "Ni", "Al", "Al", "Al", "Al", "Ni", "Ni", "Ni", "Al", "Al", "Al", "Al", "Ni", "Ni", "Ni", "Ni", "Al", "Al", "Al", "Al", "Al", "Al", "Al", "N", "N", "N", "N", "N", "N", "N", "Al", "Al", "Al", "Al", "Al", "Al", "Al", "N", "N", "N", "N", "N", "N", "N", "Al", "Al", "Al", "Al", "Al", "Al", "Al", "N", "N", "N", "N", "N", "N", "N", "Al", "Al", "Al", "Al", "Al", "Al", "Al", "N", "N", "N", "N", "N", "N", "N", "Al", "Al", "Al", "Al", "Al", "Al", "Al", "N", "N", "N", "N", "N", "N", "N", "Al", "Al", "Al", "Al", "Al", "Al", "Al", "N", "N", "N", "N", "N", "N", "N", "Al", "Al", "Al", "Al", "Al", "Al", "Al", "N", "N", "N", "N", "N", "N", "N", "Al", "Al", "Al", "Al", "Al", "Al", "Al", "N", "N", "N", "N", "N", "N", "N", "Al", "Al", "Al", "Al", "Al", "Al", "Al", "N", "N", "N", "N", "N", "N", "N", "Al", "Al", "Al", "Al", "Ni", "Ni", "Ni", "Ni", "Al", "Al", "Al", "Al", "Ni", "Ni", "Ni", "Ni", "Al", "Al", "Al", "Al", "Ni", "Ni", "Ni", "Ni", "Al", "Al", "Al", "Al", "Ni", "Ni", "Ni", "Ni", "Al", "Al", "Al", "Al", "Ni", "Ni", "Ni", "Ni", "Al", "Al", "Al", "Al"], "cartesian_positions_angstrom": [[2.861, 5.139, -15.288], [-0.229, 2.573, -15.28], [-1.024, 6.555, -15.276], [-4.076, 3.863, -15.258], [-1.78, 4.322, -14.575], [5.238, 5.695, -14.456], [1.294, 7.05, -14.422], [2.086, 2.869, -14.26], [0.496, 4.811, -13.632], [-2.566, 2.118, -13.646], [-3.266, 6.107, -13.615], [2.881, 5.177, -12.955], [-0.232, 2.594, -12.809], [-4.042, 3.837, -12.766], [-1.04, 6.722, -12.762], [-1.739, 4.426, -12.281], [-6.361, 3.613, -12.311], [-1.198, 0.469, -12.15], [1.323, 6.759, -12.087], [-0.063, 5.345, -10.38], [-3.048, 5.362, -10.36], [-1.559, 2.746, -10.33], [1.544, 2.6, -10.325], [3.118, 5.38, -10.295], [-7.699, 2.693, -10.203], [-4.704, 2.765, -10.182], [3.11, 3.556, -9.769], [1.531, 6.273, -9.744], [-1.554, 0.927, -9.702], [0.041, 3.578, -9.686], [-3.115, 3.584, -9.626], [-1.549, 6.282, -9.629], [-6.219, 3.595, -9.513], [3.107, 3.57, -7.822], [1.537, 6.272, -7.797], [-1.553, 0.906, -7.78], [0.016, 3.586, -7.783], [-3.101, 3.587, -7.743], [-1.556, 6.27, -7.749], [-6.216, 3.593, -7.666], [3.1, 5.373, -7.221], [-1.54, 2.692, -7.175], [0.003, 5.376, -7.175], [-3.116, 5.381, -7.17], [-4.651, 2.67, -7.155], [6.192, 5.377, -7.15], [1.565, 2.709, -7.152], [-4.653, 2.678, -5.261], [-3.111, 5.382, -5.273], [-1.548, 2.69, -5.274], [0.002, 5.377, -5.275], [-0.011, -0.003, -5.259], [1.558, 2.702, -5.263], [3.103, 5.376, -5.296], [-6.211, 3.587, -4.684], [3.11, 3.593, -4.676], [-3.104, 3.586, -4.681], [-1.553, 6.272, -4.679], [-1.563, 0.897, -4.682], [-0.0, 3.587, -4.675], [1.556, 6.268, -4.68], [-6.212, 3.586, -2.781], [3.106, 3.586, -2.781], [-3.106, 3.586, -2.781], [-1.553, 6.276, -2.781], [-1.553, 0.897, -2.781], [0.0, 3.586, -2.781], [1.553, 6.276, -2.781], [-4.659, 2.69, -2.193], [-3.106, 5.38, -2.193], [-1.553, 2.69, -2.193], [0.0, 5.38, -2.193], [0.0, 0.0, -2.193], [1.553, 2.69, -2.193], [3.106, 5.38, -2.193], [-4.659, 2.69, -0.294], [-3.106, 5.38, -0.294], [-1.553, 2.69, -0.294], [0.0, 5.38, -0.294], [0.0, 0.0, -0.294], [1.553, 2.69, -0.294], [3.106, 5.38, -0.294], [-6.212, 3.586, 0.294], [3.106, 3.586, 0.294], [-3.106, 3.586, 0.294], [-1.553, 6.276, 0.294], [-1.553, 0.897, 0.294], [0.0, 3.586, 0.294], [1.553, 6.276, 0.294], [-6.212, 3.586, 2.193], [3.106, 3.586, 2.193], [-3.106, 3.586, 2.193], [-1.553, 6.276, 2.193], [-1.553, 0.897, 2.193], [0.0, 3.586, 2.193], [1.553, 6.276, 2.193], [-4.659, 2.69, 2.781], [-3.106, 5.38, 2.781], [-1.553, 2.69, 2.781], [0.0, 5.38, 2.781], [0.0, 0.0, 2.781], [1.553, 2.69, 2.781], [3.106, 5.38, 2.781], [-4.659, 2.688, 4.685], [-3.102, 5.376, 4.677], [-1.552, 2.695, 4.68], [0.006, 5.374, 4.68], [-0.001, 0.004, 4.676], [1.546, 2.685, 4.681], [3.102, 5.374, 4.677], [-6.215, 3.584, 5.277], [3.104, 3.575, 5.259], [-3.105, 3.586, 5.276], [-1.543, 6.278, 5.258], [-1.561, 0.901, 5.259], [-0.001, 3.585, 5.298], [1.554, 6.272, 5.277], [3.105, 3.553, 7.148], [-1.58, 0.908, 7.148], [-1.526, 6.288, 7.145], [-3.104, 3.588, 7.179], [-6.22, 3.582, 7.18], [1.557, 6.268, 7.18], [-0.002, 3.583, 7.218], [-3.07, 5.402, 7.725], [-0.041, 0.013, 7.732], [3.111, 5.333, 7.732], [-4.66, 2.687, 7.751], [0.008, 5.392, 7.796], [1.559, 2.672, 7.794], [-1.571, 2.685, 7.798], [-2.977, 5.456, 9.596], [-0.138, 0.065, 9.605], [3.113, 5.223, 9.606], [-4.659, 2.687, 9.656], [1.558, 2.607, 9.719], [0.066, 5.424, 9.723], [-1.629, 2.721, 9.727], [-0.0, 3.585, 10.208], [-3.17, 3.712, 10.235], [-6.293, 3.466, 10.234], [1.693, 6.263, 10.236], [-1.458, 6.387, 10.326], [3.161, 3.436, 10.305], [-1.703, 0.919, 10.326], [-3.965, 4.699, 11.811], [2.912, 6.452, 11.827], [-0.529, 7.691, 11.819], [-0.014, 3.591, 12.069], [-0.834, 1.321, 12.767], [-1.556, 5.457, 12.759], [2.365, 4.016, 12.811], [-4.656, 2.697, 13.023], [4.646, 4.49, 13.499], [1.522, 1.809, 13.512], [-2.307, 3.162, 13.508], [0.765, 5.812, 13.518], [3.089, 6.263, 14.262], [-3.868, 4.944, 14.239], [-0.81, 7.646, 14.233], [0.012, 3.59, 14.402], [-0.798, 1.35, 15.169], [-1.552, 5.405, 15.166], [2.346, 4.032, 15.189], [-4.66, 2.701, 15.3], [-2.333, 3.169, 15.973], [1.543, 1.794, 15.963], [0.813, 5.831, 15.972], [4.655, 4.502, 15.963], [0.005, 3.601, 16.833], [-3.874, 4.956, 16.811], [3.122, 6.29, 16.828], [-0.775, 7.622, 16.771], [-4.667, 2.706, 17.67], [-0.767, 1.343, 17.638], [-1.544, 5.4, 17.637], [2.344, 4.056, 17.646], [-2.328, 3.152, 18.458], [1.557, 1.816, 18.44], [0.791, 5.83, 18.451], [4.658, 4.489, 18.452], [-0.762, 7.637, 19.22], [3.117, 6.263, 19.345], [-3.915, 4.97, 19.3], [0.029, 3.583, 19.291], [-4.633, 2.717, 20.113], [-0.774, 1.359, 20.106], [-1.552, 5.37, 20.097], [2.34, 4.066, 20.151]]}}], "notes_on_the_results": {"notes": ["the search could add or remove atoms at the chemical potentials given, as if from a reservoir, and the interface energy includes what that gained; had the two crystals been their only source, with pure elements left over, the same cells would give 2.38 J/m², or less if those elements reacted in turn"]}, "run_times": ["structure search with the learned potential PET-MAD, 5 runs (110 to 222 atoms): 576 to 829 s each on 16 vCPUs (AMD EPYC, Intel Xeon).", "r²SCAN relaxation in our DFT code, 3 runs (189 to 222 atoms): 215 to 516 s each on 16 vCPUs (Intel Xeon).", "r²SCAN single point in our DFT code (222 atoms): 1,182 s on 16 vCPUs (Intel Xeon).", "r²SCAN single point in our DFT code, 2 runs (189 to 205 atoms): 287 to 293 s each on 16 vCPUs (Intel Xeon)."]}